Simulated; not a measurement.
{"series": "Dopants on 2.78% of the Si sites of 4H-SiC (1.3×10²¹ cm⁻³)", "what_changes": "the dopant", "about": "These values are gathered from the members' own records, and the series may have further members that aren't given here. A pair of members is compared in the methods that have both. The methods disagree on it if two put it in opposite orders, each by more than any stated margin, and it's otherwise too close to tell if one is within that margin. Signs are counted likewise. A percentage is null where the mean size is within the margin. Agreement between methods doesn't show that they're right.", "quantities": [{"quantity": "free electrons for each dopant, with holes negative", "methods_and_checks": ["Plane-wave PAW calculations in VASP 6.6.1 (our patched build) of ordered supercells with the undoped lattice, on r²SCAN's structures (with rVV10 in a layered host), with no spin–orbit coupling. Our own script unfolds their bands onto the host's."], "agreement": {"margin": 0.15, "all methods": {"on_each_pair's_order": {"agree": 120, "disagree": 0, "too_close_to_tell": 111}}, "LAK against r²SCAN": {"on_each_pair's_order": {"agree": 120, "disagree": 0, "too_close_to_tell": 111}, "mean_difference": 0.0, "mean_absolute_difference_as_percent_of_the_mean_size": 0.0}, "HSE06 against r²SCAN": {"on_each_pair's_order": {"agree": 99, "disagree": 0, "too_close_to_tell": 111}, "mean_difference": 0.0, "mean_absolute_difference_as_percent_of_the_mean_size": 0.0}, "TASK against r²SCAN": {"on_each_pair's_order": {"agree": 106, "disagree": 0, "too_close_to_tell": 84}, "mean_difference": 0.0, "mean_absolute_difference_as_percent_of_the_mean_size": 0.0}}}, {"quantity": "the gap between the cell's own filled and empty bands, at the undoped lattice, in eV", "methods_and_checks": ["Plane-wave PAW calculations in VASP 6.6.1 (our patched build) of ordered supercells with the undoped lattice, on r²SCAN's structures (with rVV10 in a layered host), with no spin–orbit coupling. Our own script unfolds their bands onto the host's. It's over the k-points that were run, and counts the dopant's own bands. It's negative where they overlap, and isn't given where the carriers are clearly free or a band is partly filled."], "agreement": {"margin": 0.01, "all methods": {"on_each_pair's_order": {"agree": 71, "disagree": 7}}, "LAK against HSE06": {"on_each_pair's_order": {"agree": 75, "disagree": 2, "too_close_to_tell": 1}, "mean_difference": -0.347, "mean_absolute_difference_as_percent_of_the_mean_size": 22.4}, "r²SCAN against HSE06": {"on_each_pair's_order": {"agree": 62, "disagree": 4}, "mean_difference": -0.595, "mean_absolute_difference_as_percent_of_the_mean_size": 35.6}, "TASK against HSE06": {"on_each_pair's_order": {"agree": 61, "disagree": 5}, "mean_difference": -0.428, "mean_absolute_difference_as_percent_of_the_mean_size": 25.6}}}, {"quantity": "the change in the gap between the host's band edges, at the undoped lattice, in eV", "methods_and_checks": ["Plane-wave PAW calculations in VASP 6.6.1 (our patched build) of ordered supercells with the undoped lattice, on r²SCAN's structures (with rVV10 in a layered host), with no spin–orbit coupling. Our own script unfolds their bands onto the host's. None of these functionals has the carriers' dynamical screening, which narrows a real doped crystal's gap, and only the hybrid has part of their exchange. The gap's narrowing by carriers missed our check: for Si in β-Ga₂O₃ and Zn in GaAs, HSE06 gave only about 12% of that inferred from measurements, and the meta-GGAs about 5%. For 11 isovalent dopants in tetrahedral hosts and In₂O₃, HSE06's change of gap, with the lattice free, always had the measured sign, and a median error of 0.02 eV, or 18% (15 to 34% in the meta-GGAs). It missed our check on the differences between one host's dopants. The array's shape matters. For 147 dopants in two shapes of cell, scaled to one concentration, r²SCAN's change of gap differed by a median of 0.012 eV (28% of it), and for one in ten by over 0.04 eV, or more than its own size. The edges are the host's own, at Γ and at M, and each is the mean of any states that the dopant splits, at one k-point of the cell. Its own states, a split-off one or another valley may lie further into the gap."], "agreement": {"margin": 0.01, "all methods": {"on_each_pair's_order": {"agree": 94, "disagree": 15, "too_close_to_tell": 23}}, "HSE06 against r²SCAN": {"on_each_pair's_order": {"agree": 79, "disagree": 4, "too_close_to_tell": 22}, "mean_difference": -0.0155, "mean_absolute_difference_as_percent_of_the_mean_size": 68.7}, "TASK against r²SCAN": {"on_each_pair's_order": {"agree": 81, "disagree": 4, "too_close_to_tell": 20}, "mean_difference": -0.00247, "mean_absolute_difference_as_percent_of_the_mean_size": 27.4}, "LAK against r²SCAN": {"on_each_pair's_order": {"agree": 67, "disagree": 2, "too_close_to_tell": 22}, "mean_difference": -0.0138, "mean_absolute_difference_as_percent_of_the_mean_size": 35.4}}}, {"quantity": "the change in the gap once the lattice is free, in eV", "methods_and_checks": ["Plane-wave PAW calculations in VASP 6.6.1 (our patched build) of ordered supercells with the undoped lattice, on r²SCAN's structures (with rVV10 in a layered host), with no spin–orbit coupling. Our own script unfolds their bands onto the host's. None of these functionals has the carriers' dynamical screening, which narrows a real doped crystal's gap, and only the hybrid has part of their exchange. The gap's narrowing by carriers missed our check: for Si in β-Ga₂O₃ and Zn in GaAs, HSE06 gave only about 12% of that inferred from measurements, and the meta-GGAs about 5%. For 11 isovalent dopants in tetrahedral hosts and In₂O₃, HSE06's change of gap, with the lattice free, always had the measured sign, and a median error of 0.02 eV, or 18% (15 to 34% in the meta-GGAs). It missed our check on the differences between one host's dopants. The array's shape matters. For 147 dopants in two shapes of cell, scaled to one concentration, r²SCAN's change of gap differed by a median of 0.012 eV (28% of it), and for one in ten by over 0.04 eV, or more than its own size. The edges are the host's own, at Γ and at M, and each is the mean of any states that the dopant splits, at one k-point of the cell. Its own states, a split-off one or another valley may lie further into the gap. To that is added the undoped host's change of gap, in r²SCAN, under the strain that would free the doped cell."], "agreement": {"margin": 0.01, "all methods": {"on_each_pair's_order": {"agree": 101, "disagree": 14, "too_close_to_tell": 17}}, "HSE06 against r²SCAN": {"on_each_pair's_order": {"agree": 85, "disagree": 4, "too_close_to_tell": 16}, "mean_difference": -0.0154, "mean_absolute_difference_as_percent_of_the_mean_size": 62.1}, "TASK against r²SCAN": {"on_each_pair's_order": {"agree": 86, "disagree": 4, "too_close_to_tell": 15}, "mean_difference": -0.00267, "mean_absolute_difference_as_percent_of_the_mean_size": 24.9}, "LAK against r²SCAN": {"on_each_pair's_order": {"agree": 75, "disagree": 2, "too_close_to_tell": 14}, "mean_difference": -0.0139, "mean_absolute_difference_as_percent_of_the_mean_size": 32.3}}}, {"quantity": "the lattice's mean linear strain over the dopants' density, in Å³", "methods_and_checks": ["r²SCAN in VASP 6.6.1 (our patched build): the stress of an ordered supercell, relaxed at the undoped lattice, over the host's stiffness. Against measured lattices, for 17 dopants in Si, Ge, diamond, GaAs, GaSb and two oxides, the median error in the strain over the dopants' density was 0.25 Å³, or 9%, with every sign right, which passed our check. In those oxides, Nb's in SrTiO₃ was 1% too large, and Sn's in In₂O₃ 37% too small. It has no layered host."]}, {"quantity": "the Fermi level's depth into the valence band, in eV", "methods_and_checks": ["Plane-wave PAW calculations in VASP 6.6.1 (our patched build) of ordered supercells with the undoped lattice, on r²SCAN's structures (with rVV10 in a layered host), with no spin–orbit coupling. Our own script unfolds their bands onto the host's. The rise of the absorption edge, or of the Fermi level over the valence edge, missed our check: for 10 donors in oxides and GaN, HSE06's was always above the measured one, by a median of 0.24 eV, or 82%, and the meta-GGAs' by 0.23 to 0.29 eV. It had the right order in 39 of the 41 pairs of one lab's samples that differ by over 0.05 eV. Between two shapes of cell, for 120 donors and acceptors in r²SCAN, the dopant's effect on the Fermi level differed by a median of 0.006 eV (2% of its depth), and for one in ten by over 0.04 eV (9%). Its effect on the mass differed by under 4% of the mass for nine in ten."], "agreement": {"margin": 0.03, "all methods": {"on_each_pair's_order": {"agree": 0, "disagree": 0, "too_close_to_tell": 3}}, "r²SCAN against HSE06": {"on_each_pair's_order": {"agree": 0, "disagree": 0, "too_close_to_tell": 3}, "mean_difference": -0.0257, "mean_absolute_difference_as_percent_of_the_mean_size": 12.9}, "TASK against HSE06": {"on_each_pair's_order": {"agree": 0, "disagree": 0, "too_close_to_tell": 3}, "mean_difference": -0.0187, "mean_absolute_difference_as_percent_of_the_mean_size": 9.3}, "LAK against HSE06": {"on_each_pair's_order": {"agree": 0, "disagree": 0, "too_close_to_tell": 3}, "mean_difference": -0.025, "mean_absolute_difference_as_percent_of_the_mean_size": 12.5}}}, {"quantity": "the holes' optical mass, in free electron masses", "methods_and_checks": ["Plane-wave PAW calculations in VASP 6.6.1 (our patched build) of ordered supercells with the undoped lattice, on r²SCAN's structures (with rVV10 in a layered host), with no spin–orbit coupling. Our own script unfolds their bands onto the host's. The masses missed our check against measured plasma energies: for 10 pairs of host and dopant, HSE06's median error was 32%, and the meta-GGAs' 19 to 34%. In HSE06, Mo in In₂O₃ got no mass, and counts as a miss. P in Ge was within 1%, Sn in In₂O₃ about 10% too light, C in GaAs 45% too heavy, and Nb in SrTiO₃ 65% too light. Two labs' masses for Al in ZnO themselves differ by a factor of 1.8. Between two shapes of cell, for 120 donors and acceptors in r²SCAN, the dopant's effect on the Fermi level differed by a median of 0.006 eV (2% of its depth), and for one in ten by over 0.04 eV (9%). Its effect on the mass differed by under 4% of the mass for nine in ten."], "agreement": {"margin": 0.08, "all methods": {"on_each_pair's_order": {"agree": 1, "disagree": 0, "too_close_to_tell": 2}}, "r²SCAN against HSE06": {"on_each_pair's_order": {"agree": 1, "disagree": 0, "too_close_to_tell": 2}, "mean_difference": 0.109, "mean_absolute_difference_as_percent_of_the_mean_size": 10.9}, "TASK against HSE06": {"on_each_pair's_order": {"agree": 1, "disagree": 0, "too_close_to_tell": 2}, "mean_difference": 0.0507, "mean_absolute_difference_as_percent_of_the_mean_size": 5.0}, "LAK against HSE06": {"on_each_pair's_order": {"agree": 1, "disagree": 0, "too_close_to_tell": 2}, "mean_difference": 0.109, "mean_absolute_difference_as_percent_of_the_mean_size": 10.9}}}, {"quantity": "the holes' optical mass over that of the undoped host's rigid bands with as many, less one, in %", "methods_and_checks": ["Plane-wave PAW calculations in VASP 6.6.1 (our patched build) of ordered supercells with the undoped lattice, on r²SCAN's structures (with rVV10 in a layered host), with no spin–orbit coupling. Our own script unfolds their bands onto the host's. Between two shapes of cell, for 120 donors and acceptors in r²SCAN, the dopant's effect on the Fermi level differed by a median of 0.006 eV (2% of its depth), and for one in ten by over 0.04 eV (9%). Its effect on the mass differed by under 4% of the mass for nine in ten."], "agreement": {"margin": 8.0, "all methods": {"on_each_pair's_order": {"agree": 1, "disagree": 0, "too_close_to_tell": 2}}, "r²SCAN against HSE06": {"on_each_pair's_order": {"agree": 1, "disagree": 0, "too_close_to_tell": 2}, "mean_difference": 6.67, "mean_absolute_difference_as_percent_of_the_mean_size": null}, "TASK against HSE06": {"on_each_pair's_order": {"agree": 1, "disagree": 0, "too_close_to_tell": 2}, "mean_difference": 6.33, "mean_absolute_difference_as_percent_of_the_mean_size": null}, "LAK against HSE06": {"on_each_pair's_order": {"agree": 1, "disagree": 0, "too_close_to_tell": 2}, "mean_difference": 7.33, "mean_absolute_difference_as_percent_of_the_mean_size": null}}}, {"quantity": "the scattering potential for holes, in eV Å³", "methods_and_checks": ["Plane-wave PAW calculations in VASP 6.6.1 (our patched build) of ordered supercells with the undoped lattice, on r²SCAN's structures (with rVV10 in a layered host), with no spin–orbit coupling. Our own script unfolds their bands onto the host's. The array folds host states near the valence edge onto each other, and the dopant's self-consistent potential mixes them. The scattering potential is the root-mean-square matrix element between those that first become nearly level, about 0.27 eV from the edge and 0.79 Å⁻¹ apart, times the cell's volume. Where a second band is nearly level at the same wavevector, the mean includes the element with it too, which may be zero by symmetry. In the Born approximation the rate of scattering between them goes as its square. It isn't a mobility, and says nothing of scattering between other states. It's left out where the dopant mixes them strongly with further levels. It hasn't been checked against measurements."], "agreement": {"margin": 10.0, "all methods": {"on_each_pair's_order": {"agree": 2, "disagree": 0, "too_close_to_tell": 1}}, "r²SCAN against HSE06": {"on_each_pair's_order": {"agree": 3, "disagree": 0}, "mean_difference": -12.3, "mean_absolute_difference_as_percent_of_the_mean_size": 14.8}, "TASK against HSE06": {"on_each_pair's_order": {"agree": 2, "disagree": 0, "too_close_to_tell": 1}, "mean_difference": -9.67, "mean_absolute_difference_as_percent_of_the_mean_size": 11.6}, "LAK against HSE06": {"on_each_pair's_order": {"agree": 3, "disagree": 0}, "mean_difference": -7.67, "mean_absolute_difference_as_percent_of_the_mean_size": 9.2}}}, {"quantity": "the scattering potential for electrons, in eV Å³", "methods_and_checks": ["Plane-wave PAW calculations in VASP 6.6.1 (our patched build) of ordered supercells with the undoped lattice, on r²SCAN's structures (with rVV10 in a layered host), with no spin–orbit coupling. Our own script unfolds their bands onto the host's. The array folds host states near the conduction edge onto each other, and the dopant's self-consistent potential mixes them. The scattering potential is the root-mean-square matrix element between those that first become nearly level, about 0.40 eV from the edge and 0.79 Å⁻¹ apart, times the cell's volume. Where a second band is nearly level at the same wavevector, the mean includes the element with it too, which may be zero by symmetry. In the Born approximation the rate of scattering between them goes as its square. It isn't a mobility, and says nothing of scattering between other states. It's left out where the dopant mixes them strongly with further levels. It hasn't been checked against measurements."], "agreement": {"margin": 10.0, "all methods": {"on_each_pair's_order": {"agree": 12, "disagree": 0, "too_close_to_tell": 9}}, "LAK against HSE06": {"on_each_pair's_order": {"agree": 13, "disagree": 0, "too_close_to_tell": 8}, "mean_difference": 0.857, "mean_absolute_difference_as_percent_of_the_mean_size": 5.7}, "r²SCAN against HSE06": {"on_each_pair's_order": {"agree": 13, "disagree": 0, "too_close_to_tell": 8}, "mean_difference": 1.0, "mean_absolute_difference_as_percent_of_the_mean_size": 5.0}, "TASK against HSE06": {"on_each_pair's_order": {"agree": 12, "disagree": 0, "too_close_to_tell": 9}, "mean_difference": 1.57, "mean_absolute_difference_as_percent_of_the_mean_size": 10.7}}}, {"quantity": "the Fermi level's depth into the conduction band, in eV", "methods_and_checks": ["Plane-wave PAW calculations in VASP 6.6.1 (our patched build) of ordered supercells with the undoped lattice, on r²SCAN's structures (with rVV10 in a layered host), with no spin–orbit coupling. Our own script unfolds their bands onto the host's. The rise of the absorption edge, or of the Fermi level over the valence edge, missed our check: for 10 donors in oxides and GaN, HSE06's was always above the measured one, by a median of 0.24 eV, or 82%, and the meta-GGAs' by 0.23 to 0.29 eV. It had the right order in 39 of the 41 pairs of one lab's samples that differ by over 0.05 eV. Between two shapes of cell, for 120 donors and acceptors in r²SCAN, the dopant's effect on the Fermi level differed by a median of 0.006 eV (2% of its depth), and for one in ten by over 0.04 eV (9%). Its effect on the mass differed by under 4% of the mass for nine in ten."], "agreement": {"margin": 0.03, "all methods": {"on_each_pair's_order": {"agree": 0, "disagree": 0, "too_close_to_tell": 3}}, "r²SCAN against HSE06": {"on_each_pair's_order": {"agree": 0, "disagree": 0, "too_close_to_tell": 3}, "mean_difference": 0.0, "mean_absolute_difference_as_percent_of_the_mean_size": 0.4}, "TASK against HSE06": {"on_each_pair's_order": {"agree": 1, "disagree": 0, "too_close_to_tell": 2}, "mean_difference": 0.0493, "mean_absolute_difference_as_percent_of_the_mean_size": 13.6}, "LAK against HSE06": {"on_each_pair's_order": {"agree": 0, "disagree": 0, "too_close_to_tell": 3}, "mean_difference": -0.005, "mean_absolute_difference_as_percent_of_the_mean_size": 1.4}}}, {"quantity": "the electrons' optical mass, in free electron masses", "methods_and_checks": ["Plane-wave PAW calculations in VASP 6.6.1 (our patched build) of ordered supercells with the undoped lattice, on r²SCAN's structures (with rVV10 in a layered host), with no spin–orbit coupling. Our own script unfolds their bands onto the host's. The masses missed our check against measured plasma energies: for 10 pairs of host and dopant, HSE06's median error was 32%, and the meta-GGAs' 19 to 34%. In HSE06, Mo in In₂O₃ got no mass, and counts as a miss. P in Ge was within 1%, Sn in In₂O₃ about 10% too light, C in GaAs 45% too heavy, and Nb in SrTiO₃ 65% too light. Two labs' masses for Al in ZnO themselves differ by a factor of 1.8. Between two shapes of cell, for 120 donors and acceptors in r²SCAN, the dopant's effect on the Fermi level differed by a median of 0.006 eV (2% of its depth), and for one in ten by over 0.04 eV (9%). Its effect on the mass differed by under 4% of the mass for nine in ten."], "agreement": {"margin": 0.04, "all methods": {"on_each_pair's_order": {"agree": 0, "disagree": 0, "too_close_to_tell": 3}}, "r²SCAN against HSE06": {"on_each_pair's_order": {"agree": 0, "disagree": 0, "too_close_to_tell": 3}, "mean_difference": 0.012, "mean_absolute_difference_as_percent_of_the_mean_size": 2.7}, "TASK against HSE06": {"on_each_pair's_order": {"agree": 0, "disagree": 0, "too_close_to_tell": 3}, "mean_difference": -0.00267, "mean_absolute_difference_as_percent_of_the_mean_size": 1.7}, "LAK against HSE06": {"on_each_pair's_order": {"agree": 0, "disagree": 0, "too_close_to_tell": 3}, "mean_difference": 0.0233, "mean_absolute_difference_as_percent_of_the_mean_size": 5.3}}}, {"quantity": "the electrons' optical mass over that of the undoped host's rigid bands with as many, less one, in %", "methods_and_checks": ["Plane-wave PAW calculations in VASP 6.6.1 (our patched build) of ordered supercells with the undoped lattice, on r²SCAN's structures (with rVV10 in a layered host), with no spin–orbit coupling. Our own script unfolds their bands onto the host's. Between two shapes of cell, for 120 donors and acceptors in r²SCAN, the dopant's effect on the Fermi level differed by a median of 0.006 eV (2% of its depth), and for one in ten by over 0.04 eV (9%). Its effect on the mass differed by under 4% of the mass for nine in ten."], "agreement": {"margin": 8.0, "all methods": {"on_each_pair's_order": {"agree": 0, "disagree": 0, "too_close_to_tell": 3}}, "r²SCAN against HSE06": {"on_each_pair's_order": {"agree": 0, "disagree": 0, "too_close_to_tell": 3}, "mean_difference": 0.333, "mean_absolute_difference_as_percent_of_the_mean_size": null}, "TASK against HSE06": {"on_each_pair's_order": {"agree": 0, "disagree": 0, "too_close_to_tell": 3}, "mean_difference": 0.667, "mean_absolute_difference_as_percent_of_the_mean_size": null}, "LAK against HSE06": {"on_each_pair's_order": {"agree": 0, "disagree": 0, "too_close_to_tell": 3}, "mean_difference": 0.0, "mean_absolute_difference_as_percent_of_the_mean_size": null}}}]}